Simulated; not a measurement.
{"formula": "Li4RhSiO6", "space_group": "C2", "property": "effective masses", "method": {"name": "r²SCAN without spin–orbit coupling or phonons, as the bare bands' conductivity masses, averaged over each edge's carriers at 300 K", "program": "The DFT code and BoltzTraP2 26.3.1", "known_error": "Our tests don't cover masses that fail their checks, or that are from a gap under 0.1 eV."}, "notes": ["Carrier masses, by BoltzTraP2 on the DFT code's bands in r²SCAN without spin–orbit coupling, whose gap is 0.05 eV. They are averaged over the carriers in all of a band edge's valleys at 300 K, with one relaxation time. Below, k is in the reciprocal axes of the conventional cell. The figures in these notes are only a guide, and aren't given as values.", "The remaining notes are on the crystal's structure and ground state.", "r²SCAN can choose the wrong magnetic order, or give one to a crystal that really has none."], "caution": "Some of these results are doubtful; see the notes after them.", "structure": {"cell": {"a": 4.986, "b": 8.512, "c": 4.993, "beta": 110.18}, "sites": [["Li", "2a", 0, 0, 0], ["Li", "2a", 0, 0.3207, 0], ["Li", "2a", 0, 0.6649, 0], ["Li", "2b", 0, 0.1678, 0.5], ["Rh", "2b", 0, 0.8346, 0.5], ["Si", "2b", 0, 0.496, 0.5], ["O", "4c", 0.2166, 0.6492, 0.7206], ["O", "4c", 0.2235, 0.4898, 0.2819], ["O", "4c", 0.2299, 0.3504, 0.7239]], "relaxed_in": "r²SCAN", "starting_structure": "a calculated one from the Open Quantum Materials Database"}, "values": {"electron_mass_mₑ": null, "hole_mass_mₑ": null}, "ground_state": {"method": "r²SCAN", "program": "dft", "energy_above_hull_meV_per_atom": 47, "magnetic_order": "ferromagnetic", "kind_of_order_is_decided_in_this_method": false}, "notes_on_the_results": {"notes": ["Electrons, whose edge lies at the zone-boundary point k = (0, 1, 0): 1.59 mₑ at 11° from the normal to the bc plane, 5.89 at 11° from c and 10.0 along b, with a harmonic mean of 3.33. Their density-of-states mass, that of one band with both spins which would hold as many carriers as all their valleys do, is 2.57 mₑ. At the edge's own wavevector, the next band of its spin lies 3.02 eV higher. Among the states within 0.1 eV of the edge, that vertical distance falls to about 2.79 eV. The other spin's edge lies about 2.52 eV higher.", "Holes, whose edge lies at the zone-boundary point k = (0, 1, 0): 1.71 mₑ at 7° from the normal to the bc plane, 3.00 at 7° from c and 3.86 along b, with a harmonic mean of 2.55. Their density-of-states mass, that of one band with both spins which would hold as many carriers as all their valleys do, is 1.51 mₑ. At the edge's own wavevector, the next band of its spin lies 0.55 eV lower. Among the states within 0.1 eV of the edge, that vertical distance falls to about 0.32 eV. The other spin's edge lies about 0.26 eV lower.", "With a gap under 0.1 eV the masses are unsure, since a slight error in the levels could close it, or change a light mass greatly.", "The remaining notes are on the crystal's structure and ground state.", "The magnetic order is undecided, since the lowest states are too close to rank with confidence.", "The gap depends on the order: in r²SCAN and on the same k-points, another state, with opposed spins and no net moment, has a gap of 0.27 eV.", "Without a U, the gap in r²SCAN of a compound with moments on an open d shell can be several times too narrow.", "The ground state leaves out spin–orbit coupling, which is strong on Rh, and can change or remove the moments, and with them the order and any gap."]}, "run_times": {"this_property": ["r²SCAN single point with band energies, 5 runs (12 atoms, 10×10×10 k-mesh, spin-polarised): from 14 s (bands at 124 k-points) to 53 s (bands at 159 k-points) on 16 vCPUs, summing to 1.9 min.", "BoltzTraP2, band interpolation and Boltzmann transport (12 atoms, 4 bands, 531 irreducible k-points): 12 s on 4 vCPUs (AMD EPYC).", "Together these used 32 vCPU-minutes."]}}